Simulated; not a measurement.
{"material": "amorphous Al₆₇B₃₃ oxide", "family": "silicate glasses and oxynitrides", "design": {"base": "Al", "second": "B", "second_percent": 33, "third": null, "third_percent": 0, "fourth": null, "fourth_percent": 0, "nitrogen": 0}, "nominal_atomic_percent": {"Al": 26.8, "B": 13.2, "O": 60.0}, "method": "The learned potential PET-MAD-S 1.6 cooled 6 melts of about 100 atoms (starting temperature 3300 to 3900 K) at 90 to 110 K/ps, with its pressure corrected to DFT's, to 45% of their starting temperature, and then to 300 K in a few ps. r²SCAN+rVV10 then relaxed each glass's atoms and volume at 0 K. Springs kept the hot anions from pairing. So fast a quench leaves more disorder than a real glass has, and the composition may really crystallise or unmix. VASP then calculated the cells in r²SCAN+rVV10 at one k-point, without spin. A cell counts as relaxed if no force is over 0.15 eV/Å. A learned potential proposes how the ions follow a strain or a field, and directions in which it slides are pinned. That can leave one cell's modulus a fifth too high. The moduli are Voigt's averages, an upper bound. Neighbours are counted within 1.32 times the cation's usual distance to its three nearest anions, and their means are over the cations. The mean bond length averages each kind of bond's median. The formation energy is from the elements' crystals and molecules, whose runs had their own cutoff and k-meshes, with no correction. The electrons' responses are plain r²SCAN's. The spectrum is of independent electrons on a finer mesh, with the empty bands raised by HSE06's shift. Tauc's line is fitted where α is 30,000 to 200,000 per cm, and no gap is given where it ends well below the cells' lowest transitions. The index is at 633 nm, from ε∞ in a finite field, with that spectrum's dispersion.", "check_against_measurements": {"summary": "Against measurements on dense films and bulk glasses of oxides and oxynitrides, this method's mean error, and its root-mean-square error in a change, were: density 1% low and 5% (45 cases); Young's modulus 18% low and 21% (29 cases); index 1% high and 3% (34 cases); dielectric constant κ 3% low and 37% (76 cases); Tauc gap 13% low and 23% (31 cases, and 1 with no value). Over amorphous materials of all sorts, they were 1% high and 2% for 50 bond lengths, and 1% high and 13% for 53 coordination numbers. No formation energy or thermal conductivity was compared.", "properties": {"density": {"bar": "met", "least_change_taken_as_resolved": "12%"}, "Young's modulus": {"bar": "missed, with an error in a change of 21% (23% among films), against a bar of 11% and 64% for predicting no change", "least_change_taken_as_resolved": "26%"}, "refractive index": {"bar": "missed, with an error in a change of 4.1% among films, against a bar of 3.5% and 19% for predicting no change", "least_change_taken_as_resolved": "7%"}, "dielectric constant κ": {"bar": "missed, with an error in a change of 37% (45% among films), against a bar of 15% and 90% for predicting no change", "least_change_taken_as_resolved": "45%"}, "Tauc gap": {"bar": "missed, with an error in a change of 23%, against a bar of 9% and 39% for predicting no change", "least_change_taken_as_resolved": "26%"}, "mean bond length": {"bar": "missed, with an error in a change of 2.7% among films, against a bar of 2% and 22% for predicting no change", "least_change_taken_as_resolved": "4%"}, "mean coordination number": {"bar": "missed, with an error in a change of 13% (15% among films), against a bar of 10% and 69% for predicting no change", "least_change_taken_as_resolved": "17%"}}}, "density_g_per_cm3": {"mean": 2.816, "standard_error": 0.033, "cells": 6}, "youngs_modulus_gpa": {"mean": 116.621, "standard_error": 2.811, "cells": 6}, "refractive_index": {"mean": 1.622, "standard_error": 0.006, "cells": 4}, "static_dielectric_constant": {"mean": 7.074, "standard_error": 0.209, "cells": 4}, "tauc_gap_ev": {"mean": 6.3, "standard_error": 0.04, "cells": 4}, "mean_coordination": {"mean": 4.096, "standard_error": 0.031, "cells": 6}, "mean_bond_length_angstrom": {"mean": 1.704, "standard_error": 0.004, "cells": 6}, "formation_energy_ev_per_atom": {"mean": -2.983, "standard_error": 0.004, "cells": 6}, "reuss_lower_bound_on_youngs_modulus_gpa": 108.321, "neighbours": {"Al": {"O": {"number": 4.559, "median_distance_angstrom": 1.81}}, "B": {"O": {"number": 3.152, "median_distance_angstrom": 1.391}}, "O": {"Al": {"number": 2.039, "median_distance_angstrom": 1.81}, "B": {"number": 0.692, "median_distance_angstrom": 1.391}}}, "spectrum": {"note": "Near and below the gap it includes the defect states that so fast a quench leaves.", "photon_energy_ev": [5.3, 5.8, 6.3, 6.8, 7.3, 7.8, 8.3, 8.8, 9.3], "epsilon_2": [0.0, 0.004, 0.019, 0.079, 0.18, 0.364, 0.575, 0.827, 1.202]}, "notes_on_the_results": {"remarks": ["HSE06's highest filled and lowest empty levels at Γ, which may be a defect's, lie 5.87, 5.71, 5.83, 6.09 eV apart in the cells. It puts the six levels on each side of the gap 1.14 eV further apart, on average, than r²SCAN does.", "Tauc's line is fitted to the cells' mean r²SCAN spectrum of independent electrons, raised by that much, where α is 30,000 to 200,000 cm⁻¹. α first reaches 10,000 cm⁻¹ at 6.70 eV and 100,000 cm⁻¹ at 8.10 eV.", "The cells' own indices are 1.622, 1.606, 1.624, 1.634, and those cells' mean density is 2.811 g/cm³."]}, "run_times": ["melt and quench on the learned potential PET-MAD-S 1.6 (with VASP's single points, to correct its pressure), 6 runs (100 atoms): 5,980 to 6,864 s each on 4 vCPUs (AMD EPYC).", "r²SCAN+rVV10 relaxation in VASP, 6 runs (100 atoms): 182 to 390 s each on 16 vCPUs (AMD EPYC, Intel Xeon).", "r²SCAN response to a field in VASP, 4 runs (100 atoms): 573 to 1,222 s each on 16 vCPUs (AMD EPYC, Intel Xeon).", "r²SCAN+rVV10 force constants in VASP, 4 runs (100 atoms): 422 to 550 s each on 16 vCPUs (AMD EPYC).", "r²SCAN+rVV10 elastic constants in VASP, 6 runs (100 atoms): 522 to 1,308 s each on 16 vCPUs (AMD EPYC, Intel Xeon).", "HSE06 levels in VASP, 4 runs (100 atoms): 81 to 898 s each on 16 vCPUs (AMD EPYC, Intel Xeon).", "r²SCAN optical spectrum in VASP, 4 runs (100 atoms): 293 to 679 s each on 16 vCPUs (AMD EPYC)."]}